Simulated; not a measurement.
{"film": "amorphous In–Ga–Zn oxide (In:Ga:Zn = 1:2:1)", "defect": "one N in place of an O", "series": "N atoms in place of O in amorphous In–Ga–Zn oxide (In:Ga:Zn = 1:2:1), from site to site", "method": "Plane-wave PAW DFT in our DFT code, at the one k-point (¼, ¼, ¼) and at the film's own fixed lattice. r²SCAN found the structures, with the middle of a smooth cutoff at 330 eV in the searches and then at 540 eV. HSE06, DD-PBE0 and HISS are single points at those structures, at 510 eV. DD-PBE0 has 1/ε∞ = 0.287 of exact exchange, by the film's calculated ε∞, and HISS is a double range-separated hybrid. An even number of electrons was relaxed without spin, and then tested for a lower magnetic state in r²SCAN, but not in the hybrids. \"HSE06, relaxed\" is no single point, but has each structure converged again in HSE06. At each charge DFT relaxed starting structures about the site. Where a first round of those gave a form of the wanted sort, with an even number of electrons, a learned potential proposed more. The lowest form of that sort was taken, which needn't be the lowest in the cell. Where hops were searched, it then settled, step by step, into any lower minimum that it reaches with its charge kept, either over less than 0.2 eV or, if that minimum is no hop away, by a way no higher than its lowest hop. The film wasn't annealed about it. At −1 it's the ion N³⁻ at the chosen O's site, or within 2.5 Å of it. At 0 that N has one hole, and at +1 it's bonded to a neighbouring O, wherever the two then lie. A lone N with two holes, or one that is bonded to several O, wasn't searched. A single hole counts as trapped if two atoms have at least 0.45 of its spin in r²SCAN, by Hirshfeld's moments. r²SCAN tends to spread a hole, and to distort the film too little about it. It may find none where a hybrid would, and the hybrids' single points may bind one too weakly. That, or a missed form, would make the correlation energy U too low. A formation energy has the Fermi level at the same method's conduction edge, counts N from ½N₂ and O from ½O₂ at rest, and has Kumagai and Oba's correction for a charge's images. A level (q/q′) is the Fermi level at which those charges' lowest forms tie. Unless they say otherwise, levels are counted from the same method's conduction edge in the perfect cell, with its atoms at rest, so a positive one is in the band. The valence edge is that cell's highest filled level, and a level under it means that the holes would rather be in the band. Two charges' forms may lie at different places, and what is calculated from both then includes the energy of that move. The edges are from a 2×2×2 mesh through Γ. Electrons that spread over more than a quarter of the atoms are the band's, and give no value. Atoms' charges and spins, lengths and harmonic wavenumbers are r²SCAN's, the last with all but the defect's own atoms held. A free energy adds the ideal gases, those atoms' modes and an O₂'s spin states, less the chosen O's three modes for each O of the film that those atoms include or replace, and no other change in the film's vibrations or edges. To see whether the glass itself had relaxed, each of r²SCAN's forms was undone and relaxed, which can miss a gain. A form one hop away wasn't, and may include one. It's the end of a hop that was recorded, and others may end lower. In, Ga and Zn count as bonded to O, F or N within 2.65, 2.35 and 2.5 Å, and to Cl within 0.35 more. Two anions are bonded within 2.1 Å, or 2.3 with Cl. A metal's count of O leaves out an added O₂. Its bond to O is broken or made if it passes that length by 0.15 Å on both sides. Coordinates are in Å from the middle of the defect's anions, or from the O that has most of a lone hole, as are a form's distances to the chosen site and to other forms. The film's change leaves out any atom that is added or taken out, with its bonds.", "film's_making": "The film is modelled by 8 cubic, periodic and stoichiometric cells of 171 atoms, with no surface and no hydrogen of their own. A learned potential cooled each from a melt, at 10 K/ps from 1,900 to 700 K, at no pressure. r²SCAN relaxed the cells to zero pressure, though a cube keeps a shear stress of about 1 GPa, and aged them: it put a vacancy (neutral, and +2) or a proton at each O, or a hydride beside each metal atom, relaxed, undid that and relaxed again, and kept any form that was over 0.04 eV lower with no O–O or metal–metal bond. A wider search can still find lower ones. A sputtered or ALD film isn't made so, and its structure may differ.", "known_errors": "At 30 sites of ten such defects in three compositions, r²SCAN's search was repeated with up to twice the starts and other random shakes. Of their 55 forms, 51 kept their energy within 0.05 eV. The other four differed by 0.3 to 0.5 eV (20 to 35% of r²SCAN's mean gap), two each way, so a search can miss a lower form. In cells four times as large, relaxed again in r²SCAN at the lower cutoff and with no new search, 55 formation energies moved by 0.13 eV, and 39 levels by 0.12 (root mean squares; both about 9% of that gap). Those of charged added O, of two holes and of two trapped electrons moved by up to 0.5. At the same structures, 16 r²SCAN levels differed in VASP by 0.04 eV, and 47 formation energies by 0.08 (root mean squares; 3 and 6% of that gap). From each method's conduction edge, 27 two-electron levels of added O, and of N, F or Cl in an O's place, lay on average 0.60 eV higher in r²SCAN than in the RPA with G₀W₀'s edge, and 0.42 higher in HSE06 (20 and 14% of G₀W₀'s gap). DD-PBE0's and HISS's differed from the RPA's by 2 and 4% of it (root mean squares).", "lab_check": "No energy or level of this defect in an amorphous film was compared with a measurement, so those and their trends with composition are unchecked. In crystals, the enthalpies of making Zn₃N₂, GaN and InN from their metals' oxides and N₂, with O₂ given off, were compared with measured ones, at 298 K and with r²SCAN's harmonic modes. HSE06's were 8% too low (0.39 eV for each N; a root mean square), which misses our bar of 0.2 eV, DD-PBE0's 8%, r²SCAN's 6% and HISS's 3%. HSE06's changes between metals were off by 22% of the measured changes, within our bar of 50%. In crystalline ZnO, the (0/−1) level's depth under the conduction edge was compared with a measured optical threshold. HSE06's was 45% too shallow (0.95 eV), which misses our bar of 0.3 eV, r²SCAN's 72%, DD-PBE0's 30% and HISS's 27%, though a threshold can overstate a level's depth. There HSE06 puts most of the neutral form's hole on N, as is observed. The level's change between oxides is unchecked. HSE06's gap of amorphous InGaZnO₄ is 21% under measured ones, and DD-PBE0's and HISS's are 8 to 9% over.", "cell": {"atoms": "In18 Ga36 Zn18 O99", "side_Å": 12.83, "film's_density_g/cm³": 5.66}, "site": "cell 3, site 150 (InGa2Zn), an O that was chosen at random, apart from its cell's others", "that_O_in_the_perfect_film": {"its_metals_(and_how_many_O_each_has)": "Ga at 1.95 Å (4 O), Ga at 1.98 Å (5 O), Zn at 2.03 Å (4 O), In at 2.16 Å (5 O)", "Bader_charge_e": -1.32, "electron's_potential_energy_over_the_mean_at_O_eV": -0.36, "atoms_within_3.5_Å_of_it_xyz": "O 0.00 0.00 0.00; Ga -0.58 0.91 -1.63; Ga -1.39 -1.13 0.84; Zn 1.52 -1.17 -0.68; In 0.63 1.70 1.16; O -1.35 2.27 -0.70; O -1.11 -2.53 -0.38; O -2.77 0.10 0.73; O 1.71 -2.21 0.94; O 1.44 0.25 2.58; O -1.71 -0.33 -2.41; O 0.89 1.18 -2.68; O -0.78 -1.57 2.52; O 3.05 0.01 -0.89; Ga 1.07 -1.58 2.58; O 1.04 -1.85 -2.45; O 1.42 2.88 -0.41; O -1.05 2.44 2.14; Zn 2.52 1.72 -1.58"}, "cell's_gap_eV": {"r²SCAN": 1.67, "HSE06": 2.81, "DD-PBE0": 3.88, "HISS": 3.77, "HSE06, relaxed": 2.84}, "calculated_static_permittivity_in_the_correction": 12.2, "charges": [{"charge": "+1", "starting_structures": "33", "it_is": "N bonded to an O", "bonds": ["O–N at 1.521 Å"], "its_anions": [{"atom": "O", "its_metals_(and_how_many_O_each_has)": "Ga at 1.89 Å (4 O), Zn at 2.39 Å (5 O), In at 2.61 Å (5 O)", "Bader_charge_e": -0.9}, {"atom": "N", "its_metals_(and_how_many_O_each_has)": "Ga at 1.94 Å (3 O), Zn at 2.05 Å (3 O), In at 2.10 Å (5 O)", "Bader_charge_e": -0.92}], "from_the_chosen_site_Å": 1.09, "film's_change": {"furthest_move": "Ga by 0.99 Å", "move_over_0.5_Å": "1 Ga and 2 O", "bonds_broken": "1 In–O and 1 Ga–O", "bonds_made": "1 Ga–O"}, "atoms_within_3.5_Å_xyz": "O -0.42 0.54 -0.33; N 0.42 -0.54 0.33; In 1.32 0.87 1.59; Ga -0.10 0.50 -2.20; Ga -0.80 -1.83 1.14; Zn 1.88 -1.75 -0.43; Zn -2.20 1.13 1.15; O -2.35 -0.79 1.25; O 2.00 2.09 -0.10; O -0.50 1.63 2.41; O -1.05 -1.05 -2.57; O 1.65 0.52 -2.67; O -0.69 -3.21 -0.15; In 0.30 3.24 -0.70; O -0.70 2.27 -2.36; Zn 3.09 0.91 -1.27", "its_own_atoms'_wavenumbers_cm⁻¹": [801, 641, 570, 485, 310, 294], "highest_filled_Kohn–Sham_level,_where_it's_over_the_valence_edge_and_lies_at_the_defect,_from_the_conduction_edge_eV": {"HSE06": -2.58, "DD-PBE0": -3.62, "HISS": -3.48, "HSE06, relaxed": -2.5}, "formation_energy_eV": {"r²SCAN": 5.14, "HSE06": 5.3, "DD-PBE0": 5.8, "HISS": 5.95, "HSE06, relaxed": 5.3}, "of_which_the_images'_correction_in_r²SCAN_eV": 0.12, "to_add_for_a_free_energy_eV": {"against": "1 bar of N₂ and 0.2 bar of O₂"}}, {"charge": "0", "starting_structures": "7, of which 1 shared their charge with a band, or had no bond to hold it", "its_anions": [{"atom": "N", "its_metals_(and_how_many_O_each_has)": "Ga at 1.96 Å (3 O), Ga at 1.97 Å (4 O), Zn at 2.06 Å (3 O), In at 2.15 Å (4 O)", "Bader_charge_e": -1.3, "spin": 0.54}], "atoms_with_at_least_0.1_of_the_hole's_spin": [{"atom": "N", "its_metals_(and_how_many_O_each_has)": "Ga at 1.96 Å (3 O), Ga at 1.97 Å (4 O), Zn at 2.06 Å (3 O), In at 2.15 Å (4 O)", "Bader_charge_e": -1.3, "spin": 0.54, "is_the_defect's_own_atom": true}, {"atom": "O", "its_metals_(and_how_many_O_each_has)": "Ga at 1.83 Å (3 O), Zn at 2.02 Å (5 O), In at 2.11 Å (5 O)", "Bader_charge_e": -1.24, "spin": 0.15, "from_the_first_Å": 2.67, "is_the_defect's_own_atom": false}], "from_the_chosen_site_Å": 0.09, "film's_change": {"furthest_move": "O by 0.61 Å", "move_over_0.5_Å": "1 O", "bonds_broken": "1 In–O", "bonds_made": "1 Ga–O"}, "atoms_within_3.5_Å_xyz": "N 0.00 0.00 0.00; Ga -0.54 0.73 -1.73; Ga -1.33 -1.20 0.83; Zn 1.51 -1.20 -0.73; In 0.66 1.68 1.18; O -1.42 2.09 -0.86; O -2.78 -0.01 0.74; O -1.15 -2.62 -0.41; O 1.69 -2.17 0.90; O 1.42 0.21 2.65; O -1.71 -0.44 -2.55; O -0.78 -1.72 2.51; O 0.88 1.19 -2.78; O 3.00 0.00 -0.97; Ga 1.06 -1.60 2.60; O 1.34 2.92 -0.47; O 1.00 -1.89 -2.47; O -1.10 2.40 2.06; Zn 2.48 1.72 -1.63; Zn -2.78 1.96 0.63", "formation_energy_eV": {"r²SCAN": 4.68, "HSE06": 4.83, "DD-PBE0": 4.88, "HISS": 5.03, "HSE06, relaxed": 4.81}}, {"charge": "−1", "starting_structures": "25", "it_is": "a nitride ion", "its_anions": [{"atom": "N", "its_metals_(and_how_many_O_each_has)": "Ga at 1.89 Å (3 O), Ga at 1.89 Å (3 O), Zn at 1.96 Å (3 O), In at 2.10 Å (4 O)", "Bader_charge_e": -1.61}], "from_the_chosen_site_Å": 0.12, "film's_change": {"furthest_move": "O by 0.61 Å", "move_over_0.5_Å": "1 O", "bonds_broken": "1 In–O", "bonds_made": "1 Ga–O"}, "atoms_within_3.5_Å_xyz": "N 0.00 0.00 0.00; Ga -1.30 -1.10 0.82; Ga -0.63 0.76 -1.62; Zn 1.46 -1.15 -0.64; In 0.59 1.62 1.20; O -1.66 2.16 -1.01; O -1.30 -2.57 -0.37; O -2.84 -0.02 0.83; O 1.67 -2.29 0.94; O 1.36 0.16 2.70; O 0.80 1.19 -2.73; O -1.74 -0.42 -2.55; O 3.01 0.01 -0.93; O -0.83 -1.75 2.50; O 1.23 2.93 -0.45; Ga 1.02 -1.65 2.58; O 0.98 -1.93 -2.42; Zn 2.39 1.69 -1.59; O -1.17 2.41 2.05; Zn -2.85 1.94 0.55", "its_own_atoms'_wavenumbers_cm⁻¹": [685, 621, 592], "highest_filled_Kohn–Sham_level,_where_it's_over_the_valence_edge_and_lies_at_the_defect,_from_the_conduction_edge_eV": {"r²SCAN": -1.0, "HSE06": -2.04, "DD-PBE0": -3.07, "HISS": -2.9, "HSE06, relaxed": -2.09}, "formation_energy_eV": {"r²SCAN": 3.67, "HSE06": 3.34, "DD-PBE0": 2.91, "HISS": 3.07, "HSE06, relaxed": 3.3}, "of_which_the_images'_correction_in_r²SCAN_eV": 0.12, "to_add_for_a_free_energy_eV": {"against": "1 bar of N₂ and 0.2 bar of O₂", "100 °C": -0.04}}], "between_the_charges'_forms_in_r²SCAN_Å": {"+1 and 0": 1.0, "+1 and −1": 1.1, "0 and −1": 0.1}, "levels_from_the_conduction_edge_eV": {"(+1/−1)": {"r²SCAN": -0.73, "HSE06": -0.98, "DD-PBE0": -1.45, "HISS": -1.44, "HSE06, relaxed": -1.0}, "(+1/0)": {"r²SCAN": -0.46, "HSE06": -0.46, "DD-PBE0": -0.93, "HISS": -0.93, "HSE06, relaxed": -0.49}, "(0/−1)": {"r²SCAN": -1.01, "HSE06": -1.49, "DD-PBE0": -1.97, "HISS": -1.96, "HSE06, relaxed": -1.51}}, "those_levels_over_the_valence_edge_eV": {"(+1/−1)": {"r²SCAN": 0.94, "HSE06": 1.83, "DD-PBE0": 2.43, "HISS": 2.33, "HSE06, relaxed": 1.85}, "(+1/0)": {"r²SCAN": 1.21, "HSE06": 2.35, "DD-PBE0": 2.95, "HISS": 2.84, "HSE06, relaxed": 2.36}, "(0/−1)": {"r²SCAN": 0.67, "HSE06": 1.32, "DD-PBE0": 1.91, "HISS": 1.81, "HSE06, relaxed": 1.33}}, "correlation_energy_U,_the_second_electron's_level_less_the_first's_eV": {"r²SCAN": -0.55, "HSE06": -1.03, "DD-PBE0": -1.04, "HISS": -1.03, "HSE06, relaxed": -1.02}, "stablest_of_these_charges_at_the_conduction_edge,_before_any_hop": {"r²SCAN": "−1", "HSE06": "−1", "DD-PBE0": "−1", "HISS": "−1", "HSE06, relaxed": "−1"}, "those_methods_agree_on_it": true, "formation_energy_of_this_site's_bare_vacancy,_before_any_settling_elsewhere,_by_charge_eV": {"+2": {"r²SCAN": 3.68, "HSE06": 3.94, "DD-PBE0": 4.9, "HISS": 5.02, "HSE06, relaxed": 4.0}, "0": {"r²SCAN": 3.72, "HSE06": 3.52, "DD-PBE0": 3.61, "HISS": 3.99, "HSE06, relaxed": 3.52}}, "energy_of_filling_it_from_½N₂,_with_electrons_at_the_conduction_edge_eV": {"from charge 0 to −1": {"r²SCAN": -0.05, "HSE06": -0.18, "DD-PBE0": -0.7, "HISS": -0.92, "HSE06, relaxed": -0.21}, "from charge +2 to −1": {"r²SCAN": -0.01, "HSE06": -0.6, "DD-PBE0": -1.99, "HISS": -1.96, "HSE06, relaxed": -0.7}}, "note_on_the_runs": "A run of rough relaxations has up to four, with the time of all and the steps of the longest.", "run_times": ["rough r²SCAN relaxations of a search, in our DFT code, 44 runs (171 atoms): 97 to 2,357 s each on 4 vCPUs (AMD EPYC, Intel Xeon).", "relaxations with a learned potential, and not DFT, 2 runs (171 atoms): 7 s each on one shared H100.", "r²SCAN relaxation and single point, in our DFT code, 3 runs (171 atoms): 217 to 442 s each on 8 vCPUs (AMD EPYC, Intel Xeon).", "single points in HSE06, DD-PBE0, HISS, with the search for lower states, in our DFT code, 3 runs (171 atoms): 42 to 117 s each on one H100.", "HSE06 relaxation and single point, in our DFT code, 3 runs (171 atoms): 23 to 47 s each on one H100.", "r²SCAN force constants by finite differences, in our DFT code, 3 runs (171 atoms): 218 to 366 s each on 8 vCPUs (AMD EPYC).", "the molecule N₂ in each method, with its modes, in our DFT code (2 atoms): 206 s on 8 vCPUs (AMD EPYC).", "the molecule O₂ in each method, in our DFT code (2 atoms): 88 s on one H200.", "rough r²SCAN relaxations of a search, in our DFT code (171 atoms): 50 s on 8 vCPUs (AMD EPYC).", "r²SCAN relaxation and single point, in our DFT code (171 atoms): 15 s on one H200.", "single points in HSE06, DD-PBE0, HISS, with the search for lower states, in our DFT code (171 atoms): 42 s on one H200.", "HSE06 relaxation and single point, in our DFT code (171 atoms): 29 s on one H200.", "single points in r²SCAN, HSE06, DD-PBE0, HISS, with the search for lower states, in our DFT code (171 atoms): 118 s on one H200.", "single points in HSE06, with the search for lower states, in our DFT code (171 atoms): 37 s on one H200."]}